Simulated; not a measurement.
{"formula": "Sr3Mg6In5", "space_group": "Immm", "property": "electric field gradients and quadrupole couplings", "method": {"name": "r²SCAN", "program": "dft", "known_error": "In our tests on 74 crystals, 83 quadrupole couplings of various elements lay typically 10% from the measured ones, and within 25% four times in five, though small ones can be far off."}, "notes": ["Spin–orbit coupling is left out, which can move the gradients at and beside In. In our tests it moved some heavy elements' by next to nothing, and Bi's in Bi₂Se₃ by over half."], "caution": "Some of these results are doubtful; see the notes after them.", "values": {"sites": null}, "structure": {"cell": {"a": 4.962, "b": 10.586, "c": 14.588}, "sites": [["Sr", "2a", 0, 0, 0], ["Sr", "4i", 0, 0, 0.2878], ["Mg", "4h", 0, 0.18, 0.5], ["Mg", "8l", 0, 0.2834, 0.1445], ["In", "2d", 0.5, 0, 0.5], ["In", "8l", 0, 0.362, 0.3463]], "relaxed_in": "r²SCAN", "starting_structure": "a calculated one from the Alexandria database"}, "ground_state": {"method": "r²SCAN", "program": "dft", "energy_above_hull_meV_per_atom": 4, "magnetic_order": "none"}, "notes_on_the_results": {"notes": ["The gradients are for atoms at rest. Vzz is the tensor's principal value of largest size, in 10²¹ V/m², and η its asymmetry. C_Q is the size of eQVzz/h, for ¹¹⁵In, which has spin 9/2 and Q = +772 mb (Stone, IAEA, INDC(NDS)-0833, 2021). A site's number counts its element's sites in the structure's order. None is given as a value, since a gradient at In didn't settle.", "The gradient at In1 didn't settle, since its Vzz of about +1.37 changes by 0.37 on a coarser mesh of k-points.", "At In2, Vzz = +5.27 at 38° to its shortest bond (to In) and η = 0.87, so ¹¹⁵In has C_Q = 98.3 MHz and its highest NQR line at 15.3 MHz.", "By Löwdin's projections, In2's p orbital along the axis of Vzz holds 0.89 electrons, and the two across it 1.05 each on average. These counts move charge from anions to cations, so they compare only between sites with like neighbours, and to about 0.03 electron. In our tests an imbalance of under 0.2 electron followed the gradient poorly.", "Vzz at other sites: Sr1 −2.07 (with η = 0.85, so of unsure sign), Sr2 −1.76 (with η = 0.87, so of unsure sign), Mg1 −0.48, Mg2 +0.49.", "At another element's site that isn't called unsure, a coarser mesh of k-points may change the gradient by up to a quarter, or by 0.04 × 10²¹ V/m² where it is small."]}, "run_times": {"this_property": ["r²SCAN single point with electric field gradients, 2 runs (14 atoms): 12 s (288 k-points) and 16 s (540 k-points) on 16 vCPUs (AMD EPYC).", "r²SCAN single point (14 atoms, 288 k-points): 14 s on 16 vCPUs (AMD EPYC).", "Together these used 11 vCPU-minutes."]}}